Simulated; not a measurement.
{"formula": "Mg5AuGa4", "space_group": "P4/mmm", "property": "relaxed structure and formation energy", "method": {"name": "r²SCAN", "program": "dft", "known_error": "On alloys and other crystals with few anions or none in our tests, it missed measured formation enthalpies by 0.05 eV per atom and volumes by 1.5% on average. Its competing phases and elements may have used any of our builds. Put on one zero, their energies agreed within 0.13 meV per atom in nine of ten, but about one magnetic run in fifty ended in another state."}, "notes": ["A learned potential took the relaxation's first steps, and DFT finished it. No distortion of lower symmetry was looked for, except any that an order of spins or orbitals brings, so the crystal may be unstable against one.", "The values with spin–orbit coupling rest on a further run, with no atom moved. All the others leave it out.", "The hull is built from a list of measured and predicted phases of these elements, in the same method. Most of those were relaxed by a learned potential and then loosely by DFT, which in a few left the potential's cell as it was.", "In our tests the cohesive energies of 22 transition metals missed by 0.4 eV per atom on average, and a compound carries its elements' errors in proportion.", "The states at the Fermi level are averaged over about 0.1 eV.", "A label such as Mg1 counts that element's sites, in the structure's order.", "The formation energy is relative to hcp Mg, fcc Au and α-Ga.", "Our list of phases has no other structure of this formula, so none was compared."], "structure": {"cell": {"a": 3.365, "c": 16.232}, "sites": [["Mg", "1a", 0, 0, 0], ["Mg", "2g", 0, 0, 0.2023], ["Mg", "2g", 0, 0, 0.4054], ["Au", "1d", 0.5, 0.5, 0.5], ["Ga", "2h", 0.5, 0.5, 0.1015], ["Ga", "2h", 0.5, 0.5, 0.3024]], "relaxed_in": "r²SCAN", "before_relaxation": {"source": "a calculated one from the Alexandria database", "space_group": "P4/mmm", "cell": {"a": 3.444, "c": 16.106}, "sites": [["Mg", "1a", 0, 0, 0], ["Mg", "2g", 0, 0, 0.2049], ["Mg", "2g", 0, 0, 0.4065], ["Au", "1d", 0.5, 0.5, 0.5], ["Ga", "2h", 0.5, 0.5, 0.1013], ["Ga", "2h", 0.5, 0.5, 0.3054]]}}, "values": {"formation_energy_eV_per_atom": -0.217, "energy_above_hull_meV_per_atom": 50, "cohesive_energy_eV_per_atom": 2.55, "band_gap_eV": 0.0, "states_at_fermi_level_per_eV_per_atom": 0.32, "unenhanced_sommerfeld_coefficient_mJ_per_K2_per_mol_of_atoms": 0.76, "density_g_per_cm3": 5.4, "volume_Å3_per_atom": 18.38, "magnetic_order": "none", "formation_energy_with_spin_orbit_eV_per_atom": -0.219, "band_gap_with_spin_orbit_eV": 0.0, "states_at_fermi_level_with_spin_orbit_per_eV_per_atom": 0.32, "dimensions_of_bonding": 3, "is_polar": false, "nearest_neighbours_Å": {"Mg–Au": 2.83, "Mg–Ga": 2.88}, "neighbours": {"Mg1": "8 Ga at 2.89 Å and 6 Mg (2 at 3.28 and 4 at 3.37 Å)", "Mg2": "8 Ga (4 at 2.88 and 4 at 2.89 Å) and 6 Mg (1 at 3.28, 1 at 3.30 and 4 at 3.37 Å)", "Mg3": "4 Au at 2.83 Å, 4 Ga at 2.91 Å and 6 Mg (1 at 3.07, 1 at 3.30 and 4 at 3.37 Å)", "Au": "8 Mg at 2.83 Å and 2 Ga at 3.21 Å", "Ga1": "8 Mg at 2.89 Å and 6 Ga (1 at 3.26, 1 at 3.30 and 4 at 3.37 Å)", "Ga2": "8 Mg (4 at 2.88 and 4 at 2.91 Å), 1 Au at 3.21 Å and 1 Ga at 3.26 Å"}, "shortest_distances_of_other_pairs_Å": {"Au–Au": 3.37}, "lowest_mixture_of_other_formulas": [{"formula": "MgGa", "space_group": "Cmcm", "share_of_atoms": 0.533, "formation_energy_eV_per_atom": -0.173, "structure_is_by_analogy": true}, {"formula": "Mg5Au3", "space_group": "I4/mcm", "share_of_atoms": 0.267, "formation_energy_eV_per_atom": -0.542, "structure_is_from": "Alexandria"}, {"formula": "MgGa2", "space_group": "P6_3/mmc", "share_of_atoms": 0.2, "formation_energy_eV_per_atom": -0.149, "structure_is_from": "the Materials Project"}], "energy_above_that_mixture_meV_per_atom": 50}, "notes_on_the_results": {"notes": ["The relaxed crystal is itself among the listed phases, one from Alexandria.", "No moments survive from a start with parallel spins."]}, "run_times": {"relaxation_and_ground_state": ["The learned potential PET-MAD, first guess at the structure, which DFT may not use (10 atoms): 14 s on 4 vCPUs (Intel Xeon).", "r²SCAN single point, 4 runs (10 atoms): from 8 s (256 k-points, light settings) to 22 s (484 k-points) on 4 vCPUs, summing to 54 s.", "r²SCAN relaxation (10 atoms, 256 k-points, 5 steps): 8 s on 16 vCPUs (AMD EPYC).", "r²SCAN single point with band energies (10 atoms, 256 k-points, bands at 141 k-points): 7 s on 16 vCPUs (AMD EPYC).", "r²SCAN single point with density of states (10 atoms, 98 k-points, 784-point k-mesh for the density of states): 16 s on 4 vCPUs (AMD EPYC).", "r²SCAN+SOC single point with density of states (10 atoms, 98 k-points, 784-point k-mesh for the density of states): 18 s on 16 vCPUs (AMD EPYC).", "Together these used 14 vCPU-minutes."]}}